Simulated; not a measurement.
{"formula": "K2Mo4O13", "space_group": "P-1", "property": "band gap", "method": {"name": "HSE06, without phonons or spin–orbit coupling, but for the values that name the coupling", "program": "dft"}, "notes": ["HSE06's band edges were sought on its k-mesh, at points where the ground state's bands lie at or near their edges, and where its own levels pointed to a narrower gap. So a place that symmetry doesn't fix is usually taken from those bands, and is only rough.", "Coordinates of k are in the reciprocal axes of the conventional cell.", "The remaining notes are on the crystal's structure and ground state.", "A real form can lie above another if it is made at high pressure or temperature. DFT can also misrank two forms, as r²SCAN puts rutile above anatase, and hcp Co above bcc."], "structure": {"cell": {"a": 8.047, "b": 8.357, "c": 10.098, "alpha": 107.21, "beta": 103.46, "gamma": 109.44}, "sites": [["K", "2i", 0.1902, 0.2394, 0.3116], ["K", "2i", 0.2438, 0.7845, 0.4326], ["Mo", "2i", 0.2761, 0.6058, 0.727], ["Mo", "2i", 0.2733, 0.2008, 0.707], ["Mo", "2i", 0.3125, 0.5048, 0.0501], ["Mo", "2i", 0.3281, 0.9084, 0.0614], ["O", "2i", 0.0875, 0.6445, 0.6546], ["O", "2i", 0.0965, 0.9833, 0.6436], ["O", "2i", 0.1405, 0.3463, 0.6622], ["O", "2i", 0.1536, 0.941, 0.9589], ["O", "2i", 0.1803, 0.2837, 0.9075], ["O", "2i", 0.2122, 0.6355, 0.9439], ["O", "2i", 0.2153, 0.511, 0.1836], ["O", "2i", 0.2957, 0.9435, 0.2279], ["O", "2i", 0.3677, 0.1869, 0.5692], ["O", "2i", 0.3972, 0.6178, 0.6083], ["O", "2i", 0.4507, 0.8631, 0.8811], ["O", "2i", 0.4641, 0.515, 0.8643], ["O", "2i", 0.4754, 0.2143, 0.8546]], "relaxed_in": "r²SCAN", "starting_structure": "a measured one from the Crystallography Open Database"}, "values": {"band_gap_eV": 4.58, "gap_type": "indirect", "valence_top_at": "Γ", "conduction_bottom_at": "near k = (0.17, −0.28, 0.47)", "least_direct_gap_eV": 4.62, "least_direct_gap_at": "zone-boundary point k = (0, 0.5, 0)", "band_gap_with_spin_orbit_eV": 4.57}, "ground_state": {"method": "r²SCAN", "program": "dft", "energy_above_hull_meV_per_atom": 15, "band_gap_eV": 3.49, "magnetic_order": "none"}, "notes_on_the_results": {"notes": ["The gap with spin–orbit coupling is HSE06's, less the 0.01 eV that the coupling takes from the gap in r²SCAN on this structure.", "The remaining notes are on the crystal's structure and ground state.", "The crystal lies 15 meV per atom above another structure of this formula, one from the Materials Project in space group Pbca."], "on_the_method": {"known_error": "In our tests on 35 oxides of early transition metals to which it gave over 4 eV, HSE06's gap was always wider than the measured one, mostly an edge of absorption, by 1.0 eV on average."}}, "run_times": {"this_property": ["HSE06 single point with band energies (38 atoms, 12 k-points, bands at 6 k-points): 36 s on 32 vCPUs (AMD EPYC).", "r²SCAN+SOC single point with band energies (38 atoms, 18 k-points, with a search for the band edges over many further k-points): 36 s on 16 vCPUs (AMD EPYC).", "Together these used 29 vCPU-minutes.", "Of these, the runs added for a study of the band edges with spin–orbit coupling (methods run: r²SCAN+SOC) used 9.6 vCPU-minutes.", "A calculation may also rest on runs that weren't added for it."]}}